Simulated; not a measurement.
{"formula": "Y2Ge2O7", "space_group": "Fd-3m", "property": "point defect", "of": {"defect": "O vacancy", "site": ["O", "48f", 0.4236, 0.125, 0.125]}, "method": {"name": "r²SCAN supercell at one k-point, searched from several starting structures in PBEsol, corrected for its size, and set against HSE06's band edges", "program": "VASP 6.6.1, with our DFT code for the band edges and the permittivity, and pydefect 0.10.1 for the correction", "known_error": "Seven anion vacancies' levels were 0.6 eV from measured ones on average; formation energies were 0.5 eV off for Schottky and Frenkel pairs, nearly all in halides, and a like calculation of neutral oxygen vacancies was 0.8 eV off."}, "notes": ["The remaining notes are on the crystal's structure and ground state.", "The gap in r²SCAN is typically 20 to 30% too narrow, by our tests."], "caution": "Some of these results are doubtful; see the notes after them.", "values": {"host_band_gap_eV": 5.19, "stable_charges": [2, 0, -1, -2], "further_charges_may_be_stable": true, "transition_levels": [{"charges": "+2/0", "above_valence_band_eV": 3.42, "below_conduction_band_eV": 1.77}, {"charges": "0/-1", "above_valence_band_eV": 5.02, "below_conduction_band_eV": 0.17}, {"charges": "-1/-2", "above_valence_band_eV": 5.15, "below_conduction_band_eV": 0.04}], "formation_energy_with_fermi_level_at_valence_band_top_eV": {"+2": -4.47, "+1": -0.99, "0": 2.37, "-1": 7.39, "-2": 12.54}, "formation_energy_with_fermi_level_in_mid_gap_eV": 0.72, "growth_for_these_energies": {"favours_the_defect": "most", "chemical_potentials_from_elements_at_0_K_eV": {"O": -2.99}, "in_equilibrium_with": ["elemental Ge", "solid Y₂GeO₅ from the Materials Project"]}, "opposite_growth": {"chemical_potentials_from_elements_at_0_K_eV": {"O": -1.1}, "in_equilibrium_with": ["O₂ gas at 1000 K and 1 bar"], "adds_to_formation_energy_eV": 1.89}, "unpaired_electrons": {"+2": 0, "0": 0, "-1": 1, "-2": 0}, "capture_of_a_carrier": {"charge_before": 0, "captures": "hole", "zero_phonon_line_eV": 3.36, "relaxation_energy_eV": 1.38, "mean_phonon_energy_meV": 52, "huang_rhys_factor": 26.4, "classical_barrier_to_nonradiative_capture_eV": 0.72, "emission_peak_if_radiative_eV": 1.99, "emission_width_at_300_K_eV": 0.72}}, "structure": {"origin_choice": 2, "cell": {"a": 9.915}, "sites": [["Y", "16c", 0, 0, 0], ["Ge", "16d", 0.5, 0.5, 0.5], ["O", "8a", 0.125, 0.125, 0.125], ["O", "48f", 0.4236, 0.125, 0.125]], "relaxed_in": "r²SCAN", "starting_structure": "a calculated one from the Materials Project"}, "ground_state": {"method": "r²SCAN", "program": "our DFT code", "energy_above_hull_meV_per_atom": 0, "magnetic_order": "none"}, "notes_on_the_results": {"notes": ["Charges from +2 to −2 were calculated, in a supercell of 88 atoms whose images lie 9.9 Å apart. There, at one mean-value k-point, away from Γ, VASP relaxed 13 defect structures with PBEsol, and then, with r²SCAN, the best at each charge that the defect held. A relaxation stops, often at its first step in the second functional, once it is predicted to gain under 4 meV more in the first or 8 meV in the second, and that gain is counted. One that runs out of steps may have up to 50 meV left. The size correction (after Kumagai and Oba) uses a static permittivity of 16.7. Of two sites it is on the one that is lowest at a charge of +2, by 2.71 eV in PBEsol. Its other charges were started only there, and on another site its levels may differ.", "Aligned by the mean electrostatic potential, HSE06's valence-band top lies 0.81 eV below r²SCAN's, and its conduction-band bottom 0.31 eV above r²SCAN's, whose gap is 4.07 eV with the supercell's settings. Unless it is said below, a deep level stays put while those edges move, so its depth changes by that edge's shift.", "The level (+2/0) takes more than one electron at once, but there the charge +1 lies 0.06 eV higher, so near that a negative U isn't shown.", "At a charge of +2, its 2 nearest Ge (at first 1.91 Å away) move about 0.2 Å outwards. At a charge of 0, its 2 nearest Ge (at first 1.91 Å away) move about 0.15 Å inwards. At a charge of −1, with one unpaired electron and 45% of the atoms' spin on two Ge, its 2 nearest Ge (at first 1.91 Å away) move about 0.15 Å inwards. At a charge of −2, its 2 nearest Ge (at first 1.91 Å away) move about 0.2 Å inwards.", "At a charge of 0 the defect can capture a hole from the valence-band top, which frees 3.36 eV. The atoms then move, by 3.0 amu^½ Å in mass-weighted distance, and give 1.38 eV to phonons, so the emission peaks at 1.99 eV. Of that relaxation, 0.35 eV is the correction for the cell's size, mostly for the ions' polarisation beyond it. The motion and its forces are only those within the cell. By the forces that set off that motion, the phonons' mean energy is 52 meV, and so the Huang–Rhys factor is 26. That makes the band 0.63 eV wide at half its height in the cold, and 0.72 eV at 300 K. The two states' parabolas cross 0.72 eV up, which is the classical barrier to capture without light. Any error in HSE06's gap passes into these energies. This capture is at the level (+1/0), 3.36 eV above the valence-band top and 1.82 eV below the conduction-band bottom. That isn't among the levels above, since the state at a charge of +1 misses being stable by 0.06 eV where it comes nearest. In that state, with one unpaired electron and 46% of the atoms' spin on two Ge and two O, its 2 nearest Ge (at first 1.91 Å away) move about 0.05 Å outwards. Stiff modes rule the phonons' mean energy, so the Huang–Rhys factor is a lower bound. The hole is taken from its band's edge, though by this method it first traps itself in this crystal, by 0.53 eV, which would lower the zero-phonon line by as much. In our tests in GaN, this method's emission peaks were 0.15 to 0.9 eV too low.", "That near the conduction-band bottom, and at so high a charge, (−1/−2) may not lie in the gap at all, given the error of the correction for the cell's size.", "O₂ is taken as no richer than at 1000 K and 1 bar, and all else is at 0 K. With the Fermi level less than 2.23 eV above the valence-band top its energy is below zero, so it would form until it had pushed the Fermi level back.", "The level (0/−1) lies inside r²SCAN's own conduction band, and would leave the gap if it moved with that edge to HSE06's. The level (−1/−2) lies inside r²SCAN's own conduction band, and would leave the gap if it moved with that edge to HSE06's. The charge −1 is stable by only 0.07 eV, which is within this method's error, so it may not be stable at all. HSE06 often makes so wide a gap too narrow, by a few tenths of an eV or, in the widest, by over 2 eV, so levels may lie further from one edge or both than is given, and one just inside the true gap may be missed. The edges' error also passes into the formation energies of charged states, and of those with a shallow or localised carrier."]}, "run_times": {"this_property": ["Our DFT code, r²SCAN single point (22 atoms, 4×4×4 k-mesh): 6 s on 4 vCPUs (Intel Xeon 6975P-C).", "Our DFT code, HSE06 single point with band energies, 2 runs (22 atoms, 3×3×3 k-mesh, bands at 1 k-point): 18 to 24 s each on 16 vCPUs (AMD EPYC).", "Our DFT code, r²SCAN single point with band energies (22 atoms, 4×4×4 k-mesh, bands at 4 k-points): 7 s on 4 vCPUs (Intel Xeon 6975P-C).", "Our DFT code, r²SCAN DFPT Γ-point phonons, permittivity and Born charges with their ground state (22 atoms, 4×4×4 k-mesh, further k-points of its own for the field's response): 7.3 min on 4 vCPUs (AMD EPYC 7R43).", "pydefect, finite-size charge corrections, 16 runs: 2 to 3 s each on 4 vCPUs (AMD EPYC), summing to 41 s.", "Its runs, timed or not, include those on the perfect crystal, and any on an element, but not those behind its hull of competing phases."]}}